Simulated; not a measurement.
{"step": "Ru(cyclo[CCH2CH2CHCHCH2CH2CH])(CH2CHCH2)2* → Ru(CH2CHCH2)2* + cyclo[CCH2CH2CHCHCH2CH2CH]*", "face": "Ru(0001)", "about": "Part of a network of reactions for the thermal atomic layer deposition of Ru on itself. The slab was cut from the crystal at rev-vdW-DF2's lattice (a = 2.711, c = 4.276 Å), and is 6.4 Å thick, with its lowest 50% of atoms held. In rev-vdW-DF2's tests of this slab with Cl, CO and an adatom, a finer k-mesh than the energies' moved an energy of adsorption by up to 0.01 eV (0.5%), a wider cell (where the site was the same) by 0.01 eV (0.6%), and more held layers by 0.07 eV (3.3%), where the percentages are of those energies' mean size.", "method": "Plane-wave PAW DFT in our DFT code. rev-vdW-DF2 made the structures and vibrations, from starts that learned potentials proposed, and r²SCAN+rVV10, optB88-vdW and RPBE are single points on those structures. optB88-vdW is close kin to rev-vdW-DF2, so their agreement shows little, and RPBE has no dispersion, so it binds large fragments too weakly. A star marks what is adsorbed. Each fragment is alone in its cell on a clean face, where a film that grows is crowded and rough. Energies are electronic, with no zero-point energy unless they say so. The slab is Ru100, with its lowest 50 atoms held, in a cell of 1.59 nm² by 25 Å, with a dipole correction. Its k-mesh is 2×2 shifted for structures and 3×3 shifted for energies, which are extrapolated from a Gaussian smearing of 0.2 eV. Each energy had a search for lower electronic states. rev-vdW-DF2's also tested for a magnet, and the other methods have spin only where it found one. Wavenumbers are with the slab held still, so by the reduced mass the stretch of a bond to one of its atoms is too low, by up to about half where that atom is much the lighter. Reactants and products are each at their lowest found, and apart, from runs that aren't among those timed here. Atoms count as bonded within 1.22 times the sum of their covalent radii plus 0.1 Å, and hollows of different stacking aren't told apart.", "search": "The learned potential PET-MAD began 32 scans, and refined the lowest, which it also tried at 24 other places. Another learned potential climbed from 32 copies of the lowest tops. A second search began from a low pose of Ru(cyclo[CCH2CH2CHCHCH2CH2CH])(CH2CHCH2)2* that DFT had relaxed. DFT tried 4 of the lowest paths, and a lower one may exist. Moves between sites and conformers are taken to be faster than the step. One calculator jumped between all these structures, which is the likely cause of any warning on its trajectory's energy.", "known_errors": ["Against 15 barriers of small molecules on Ru, Rh, Ir and NiAl, derived from measurements (three are those of functionals that match molecular beams, one of them RPBE), the mean absolute error was 0.41 eV (46% of the mean size) in rev-vdW-DF2, 0.50 (55%) in r²SCAN+rVV10, 0.35 (39%) in optB88-vdW and 0.16 (18%) in RPBE. On average rev-vdW-DF2 put the 7 from the gas 0.56 eV (77%) too low, the 5 splittings on the surface 0.29 eV (31%) too low and the 3 recombinations 0.28 eV (22%) too high. In rev-vdW-DF2, 29 differences between them of over 0.2 eV (0.87 on average) were 58% off, and 86% had the right sign. So rev-vdW-DF2 missed our pass mark (0.2 eV and 25%, with differences under 50% off and 85% right in sign). RPBE met it. Trends between faces are barely tested. No measured case had a halogen, a precursor or a large ligand, or was on Mo or a silicide.", "In all 26 whole reactions that were checked against tabulated enthalpies (of metal halides, carbonyls and RuO₄), all four methods put the way from the gaseous precursor to the film too far uphill, by a mean 1.6 to 1.9 eV a molecule (47% to 57% of the mean size). Their spread doesn't show this error, and how it's shared among the steps is unknown.", "A random 162 steps were searched again on PET-MAD alone, about three times as hard and from another seed. In rev-vdW-DF2 its top was over 0.1 eV lower (about 14% of a typical barrier) in 24, and that much higher in 11. Only 10 of the lower ones were converged saddles that lead to the products, and those were at most 0.5 eV lower.", "As a test of the program alone, VASP made r²SCAN+rVV10 single points on the same structures for 1099 steps of smaller fragments without spin. Its barriers differed from our DFT code's by a mean 0.004 eV (0.6% of their mean size), and by at most 0.03."], "outcome": "The top is a saddle that was converged on DFT's forces, with a negative curvature along its mode. DFT relaxations from its two sides gave the structures before and after it. Those could stop at 0.05 eV/Å, so either may be a shelf and no true minimum.", "top_above_the_reactants_eV": {"rev-vdW-DF2": 0.79, "r²SCAN+rVV10": 0.8, "optB88-vdW": 0.69, "RPBE": 0.8, "range": "0.11 eV, 14% of their mean size (0.11 eV without RPBE)"}, "reaction_energy_eV": {"rev-vdW-DF2": -0.56, "r²SCAN+rVV10": -0.74, "optB88-vdW": -0.5, "RPBE": -0.51, "range": "0.24 eV, 42% of their mean size (0.24 eV without RPBE)", "signs": "agree"}, "rates": {"about": "By transition-state theory, at kT/h over the highest in free energy of the top and the two sides, with no tunnelling, diffusion or count of equivalent paths. Where two fragments meet, a constant is per site, and is to be multiplied by both coverages. The adsorbate's atoms vibrate harmonically on a rigid slab, with imaginary modes and those under 50 cm⁻¹ raised to that, which understates the entropy of what is loosely bound.", "°C": [200, 300, 400], "forward": {"rev-vdW-DF2_zero_point_change_to_the_top_eV": -0.03, "rev-vdW-DF2_prefactor_over_the_top_at_300_°C_per_s": "8.1e+12", "log10_rate_constant_per_s": {"rev-vdW-DF2": [4.8, 6.3, 7.3], "r²SCAN+rVV10": [4.6, 6.1, 7.2], "optB88-vdW": [5.9, 7.2, 8.1], "RPBE": [4.6, 6.1, 7.2], "range": [1.3, 1.1, 0.9], "range_without_RPBE": [1.3, 1.1, 0.9]}}, "backward": {"rev-vdW-DF2_zero_point_change_to_the_top_eV": 0.03, "rev-vdW-DF2_prefactor_over_the_top_at_300_°C_per_s": "2.8e+12", "log10_rate_constant_per_s": {"rev-vdW-DF2": [-2.2, 0.4, 2.2], "r²SCAN+rVV10": [-4.3, -1.4, 0.7], "optB88-vdW": [-0.5, 1.7, 3.3], "RPBE": [-1.9, 0.6, 2.4], "range": [3.8, 3.1, 2.6], "range_without_RPBE": [3.8, 3.1, 2.6]}}}, "in_rev-vdW-DF2": {"apart": {"Ru(cyclo[CCH2CH2CHCHCH2CH2CH])(CH2CHCH2)2*": "Ru to 3 Ru; C to 1 Ru (×3); C to 2 Ru (×4); H to 1 Ru (×3)", "Ru(CH2CHCH2)2*": "Ru to 4 Ru; C to 3 Ru; C to 1 Ru (×4)", "cyclo[CCH2CH2CHCHCH2CH2CH]*": "C to 2 Ru (×4); H to 1 Ru (×3)"}, "along_the_path": {"before": {"eV_against_the_top_on_the_structures_mesh": -0.48, "parting_Ru1–C18_Å": 2.11, "bonded": "Ru to 3 Ru; C to 1 Ru (×3); C to 3 Ru; H to 1 Ru (×4); C to 2 Ru (×3)"}, "top": {"eV_against_the_top_on_the_structures_mesh": 0.0, "parting_Ru1–C18_Å": 2.92, "bonded": "Ru to 3 Ru; C to 1 Ru (×2); C to 3 Ru; H to 1 Ru (×4); C to 2 Ru (×4)"}, "after": {"eV_against_the_top_on_the_structures_mesh": -0.15, "parting_Ru1–C18_Å": 3.48, "bonded": "Ru to 4 Ru; C to 1 Ru (×2); C to 3 Ru; H to 1 Ru (×4); C to 2 Ru (×4)"}}, "at_the_top": {"bonds_to_the_slab_Å": {"Ru1–Ru(s)": [2.32, 2.75, 2.86], "C5–Ru(s)": [2.25], "C7–Ru(s)": [2.23, 2.25, 2.32], "H9–Ru(s)": [1.93], "C15–Ru(s)": [2.21], "C18–Ru(s)": [2.06, 2.3], "C19–Ru(s)": [2.2, 2.27], "H20–Ru(s)": [1.8], "C27–Ru(s)": [2.19, 2.4], "H28–Ru(s)": [1.94], "C29–Ru(s)": [2.21, 2.26], "H30–Ru(s)": [1.85]}, "own_bonds_Å": {"Ru1–C2": 2.1, "C2–C5": 1.46, "C5–C7": 1.45, "C7–H8": 1.15, "C7–H9": 1.16, "Ru1–C10": 2.16, "Ru1–C13": 2.31, "C10–C13": 1.42, "C13–C15": 1.48, "C18–C19": 1.44, "C19–H20": 1.18, "C19–C21": 1.53, "C21–C24": 1.53, "C24–C27": 1.52, "C27–H28": 1.16, "C27–C29": 1.45, "C29–H30": 1.18, "C29–C31": 1.53, "C18–C34": 1.52, "C31–C34": 1.54}, "bader_charge_e": -1.1, "bader_charges_e": {"Ru1": 0.38, "C2": -0.14, "C5": -0.09, "C7": -0.31, "C10": -0.15, "C13": -0.07, "C15": -0.18, "C18": -0.27, "C19": -0.21, "C21": 0.04, "C24": 0.06, "C27": -0.17, "C29": -0.21, "C31": 0.03, "C34": 0.05}, "work_function_eV": {"clean": 5.29, "with_it": 4.06}, "d_band_centre_of_the_bonded_atoms_when_clean_eV": -1.46, "largest_move_of_a_slab_atom_Å": 0.42, "wavenumbers_cm-1": "89i 79 95 101 113 120 146 155 164 172 184 189 220 227 237 252 268 276 297 302 357 367 389 399 410 449 467 474 488 529 539 574 641 667 681 682 714 758 770 809 816 827 838 844 862 881 891 928 936 965 977 986 990 990 1010 1022 1050 1071 1118 1132 1132 1142 1156 1166 1182 1184 1195 1199 1214 1232 1261 1273 1291 1294 1309 1334 1343 1351 1391 1401 1407 1410 1417 1427 1440 1447 1521 2073 2129 2296 2324 2468 2816 2880 2885 2906 2908 2912 2915 2929 2966 2972 2976 2976 3009 3020 3022 3106", "structure_Å": "Ru1 0.00 0.00 2.05; C2 -0.83 1.59 3.15; H3 -1.87 1.25 3.26; H4 -0.32 1.66 4.12; C5 -0.69 2.81 2.36; H6 0.13 3.48 2.64; C7 -1.81 3.43 1.67; H8 -2.81 2.96 1.97; H9 -1.86 4.56 1.90; C10 1.32 -0.35 3.72; H11 0.75 -0.03 4.60; H12 1.75 -1.35 3.82; C13 2.03 0.61 2.96; H14 1.84 1.67 3.17; C15 3.31 0.34 2.27; H16 3.76 -0.61 2.59; H17 4.03 1.16 2.48; C18 0.25 -2.90 1.93; C19 1.69 -3.05 1.94; H20 2.25 -2.04 1.75; C21 2.55 -3.73 3.00; H22 2.54 -3.16 3.95; H23 3.59 -3.68 2.63; C24 2.18 -5.20 3.25; H25 1.53 -5.29 4.14; H26 3.10 -5.77 3.47; C27 1.46 -5.83 2.07; H28 1.84 -6.91 1.91; C29 0.02 -5.76 1.94; H30 -0.45 -6.84 1.86; C31 -0.91 -4.98 2.87; H32 -1.93 -5.03 2.42; H33 -1.00 -5.50 3.84; C34 -0.54 -3.50 3.09; H35 -1.47 -2.92 3.23; H36 0.05 -3.38 4.01; Ru(s) -0.47 -2.10 0.17; Ru(s) -1.85 0.14 0.02; Ru(s) 0.98 0.20 -0.04; Ru(s) -0.46 2.52 0.14; Ru(s) -3.19 2.57 0.02; Ru(s) -1.79 4.94 0.01; Ru(s) 3.59 0.23 0.08; Ru(s) 0.97 -4.48 0.42; Ru(s) 2.29 -2.14 -0.05; Ru(s) 2.25 -6.81 0.02; Ru(s) -0.51 -6.81 0.01"}}, "notes": ["Whatever has over nine atoms other than H is in a wider cell than the rest. Each energy is taken against its own cell's clean slab."], "run_times": ["a search for a fragment's poses with the learned potential PET-MAD (136 atoms): 2,348 s on 16 vCPUs (Intel Xeon).", "a search for a step's saddles with the learned potential PET-MAD, 2 runs (136 atoms): 1,567 to 7,098 s each on 16 vCPUs (Intel Xeon).", "rev-vdW-DF2 search for a saddle and its ends in our DFT code, with the learned potential PET-MAD choosing the steps, 3 runs (136 atoms): 853 to 8,279 s each on 16 vCPUs (AMD EPYC, Intel Xeon).", "rev-vdW-DF2 relaxation of a slab in our DFT code (100 atoms): 82 s on 16 vCPUs (AMD EPYC).", "rev-vdW-DF2 single point on a slab in our DFT code, with a search for lower electronic states, 3 runs (100 to 136 atoms): 47 to 827 s each on 16 vCPUs (AMD EPYC).", "r²SCAN+rVV10 single point on a slab in our DFT code, with a search for lower electronic states, 2 runs (100 to 136 atoms): 266 to 1,198 s each on 16 vCPUs (AMD EPYC, Intel Xeon).", "optB88-vdW single point on a slab in our DFT code, with a search for lower electronic states, 2 runs (100 to 136 atoms): 78 to 163 s each on 16 vCPUs (AMD EPYC, Intel Xeon).", "RPBE single point on a slab in our DFT code, with a search for lower electronic states, 2 runs (100 to 136 atoms): 54 to 128 s each on 16 vCPUs (AMD EPYC).", "searches for saddles and their ends with a learned potential, and not DFT (136 atoms): 22 s on one shared H100.", "rev-vdW-DF2 force constants of an adsorbate by finite differences in our DFT code, 6 runs (136 atoms): 1,412 to 4,146 s each on 16 vCPUs (AMD EPYC, Intel Xeon)."]}